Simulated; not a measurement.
{"formula": "V4O7", "space_group": "P-1", "property": "relaxed structure and ground state", "method": {"name": "BEEF-vdW", "program": "VASP 6.6.1", "in_general": "The crystal is relaxed with density functional theory in VASP, a plane-wave PAW code, using BEEF-vdW, a nonlocal van der Waals functional that was trained on molecules, solids and surfaces, with spin. DFT starts from a learned potential's guess (PET-MAD or PET-OMat) where that lies near the starting structure, and from the starting structure too where the guess goes far. A few collinear magnetic orders are tried wherever a moment survives, and the relaxation keeps the starting symmetry unless such an order lowers it. All this is at 0 K, for perfectly ordered crystals, without zero-point energy, spin–orbit coupling or a Hubbard U. VASP gives the energies, forces and stresses, and our own optimiser moves the atoms and the cell, with the stress corrected for the finite cutoff.", "caveats": ["The ground state's runs didn't search the filling of the open d or f shell, so a state of lower energy, perhaps with a gap, may have been missed."]}, "values": {"volume_Å3_per_atom": 10.34, "density_g_per_cm3": 4.61, "formation_energy_eV_per_atom": -2.349, "band_gap_eV": 0.0, "magnetic_order": "ferromagnetic", "net_spin_moment_μB_per_formula_unit": 6.0, "largest_atomic_spin_moment_μB": 1.32}, "structure": {"cell": {"a": 5.577, "b": 6.843, "c": 7.067, "alpha": 64.38, "beta": 70.61, "gamma": 75.23}, "sites": [["V", "2i", 0.1842, 0.1024, 0.2575], ["V", "2i", 0.1875, 0.0947, 0.7598], ["V", "2i", 0.2806, 0.6287, 0.5862], ["V", "2i", 0.2889, 0.627, 0.0829], ["O", "2i", 0.0266, 0.1707, 0.0196], ["O", "2i", 0.0838, 0.3881, 0.2557], ["O", "2i", 0.1692, 0.7745, 0.2979], ["O", "2i", 0.2048, 0.9473, 0.5648], ["O", "2i", 0.3532, 0.3335, 0.5925], ["O", "2i", 0.4018, 0.5326, 0.8396], ["O", "2i", 0.4724, 0.8981, 0.8604]], "relaxed_in": "BEEF-vdW", "starting_structure": "a measured one from the Crystallography Open Database", "before_relaxation": {"space_group": "P-1", "cell": {"a": 5.514, "b": 6.797, "c": 7.004, "alpha": 63.97, "beta": 70.7, "gamma": 75.46}, "sites": [["V", "2i", 0.1816, 0.0997, 0.2593], ["V", "2i", 0.1856, 0.104, 0.7573], ["V", "2i", 0.2655, 0.6385, 0.5852], ["V", "2i", 0.296, 0.6242, 0.0789], ["O", "2i", 0.0247, 0.1714, 0.0194], ["O", "2i", 0.092, 0.4056, 0.254], ["O", "2i", 0.1695, 0.7746, 0.2974], ["O", "2i", 0.2045, 0.95, 0.5675], ["O", "2i", 0.3571, 0.328, 0.5918], ["O", "2i", 0.3945, 0.5276, 0.8405], ["O", "2i", 0.4582, 0.8896, 0.8714]]}}, "measured": ["Measured at an unlisted temperature: a = 5.514 Å, b = 6.797 Å, c = 7.004 Å, α = 63.97°, β = 70.70° and γ = 75.46° (Marezio et al., Journal of Solid State Chemistry 6, 419, 1973; COD 1528718). The relaxed volume is 3.0% larger. In the measured cell, the relaxed fractional coordinates put every atom within 0.14 Å of its measured place."], "notes_on_the_results": {"notes": ["Relaxed V₄O₇: space group P-1, 22 atoms in the primitive cell, 10.34 Å³ per atom, 4.61 g/cm³", "Neighbours: V1, V2, V3 and V4 have 6 O at 1.82 to 2.16 Å [VO₆ octahedron, uneven bonds, angles 76 to 107°]. O1 and O4 have 4 V at 1.98 to 2.14 Å. O2, O5, O6 and O7 have 3 V at 1.82 to 2.08 Å. O3 has 4 V at 2.02 to 2.16 Å. The shortest V–V distance is 2.79 Å.", "Formation energy: −2.349 eV per atom, from bcc V (space group Im-3m) and O₂ molecules.", "Magnetism: ferromagnetic, with a net moment of 6.00 μB per formula unit (μ₀M = 0.615 T). The moments within atomic spheres, whose radii are about 0.4 of each atom's shortest bond and so grow with it, are V1 1.09, V2 1.12, V3 1.32, V4 1.25, O1 −0.04, O2 −0.09, O4 −0.04, O5 −0.10, O6 −0.10, O7 −0.09 μB.", "This is the lowest state found from 27 collinear starts. On the structure relaxed from parallel spins, rougher runs with fewer k-points give the states these energies in meV per V, by the share of pairs that are opposed: parallel, 0; none of V4–V4 at 2.79 Å, none of V1–V2 at 2.80 Å, all of V3–V3 at 2.87 Å, none of V1–V3 at 2.96 Å, none of V1–V2 at 3.40 Å, none of V2–V3 at 3.43 Å and none of V3–V4 at 3.52 Å, +35; none of V4–V4 at 2.79 Å, all of V1–V2 at 2.80 Å, none of V3–V3 at 2.87 Å, none of V1–V3 at 2.96 Å, all of V1–V2 at 3.40 Å, none of V2–V3 at 3.43 Å and none of V3–V4 at 3.52 Å, +44; all of V4–V4 at 2.79 Å, none of V1–V2 at 2.80 Å, none of V3–V3 at 2.87 Å, none of V1–V3 at 2.96 Å, none of V1–V2 at 3.40 Å, none of V2–V3 at 3.43 Å and half of V3–V4 at 3.52 Å, +55. With each relaxed and with the full k-points, the best other state of short period lies 35 meV per V higher. An order that turns over less often, as with two layers up and two down, or unevenly, as with one spin in four, lies closer to parallel spins, at +24 meV per V with the full k-points, but isn't counted as the best other state. At least one more order whose period is longer than the shortest in its direction lies closer too, and isn't counted either. The list leaves out further states, from +46 up.", "Band gap (BEEF-vdW): none, so it is a metal. The density of states at the Fermi level, averaged over about 0.1 eV, is 0.49 per eV per atom. Its spin polarisation is 100%, in favour of the majority spin. It is a half-metal: the minority spin has a gap of 3.09 eV, with the Fermi level 2.58 eV above the gap's lower edge."]}, "run_times": {"this_calculation": ["The learned potential PET-OMat, first guess at the structure, which DFT may not use (22 atoms): 8 s on 4 vCPUs (Intel Xeon).", "VASP, BEEF-vdW single point, 35 runs: from 4.2 min (22 atoms, 24 k-points, spin-polarised, light settings) to 2.3 h (44 atoms, 120 k-points, spin-polarised) on 32 vCPUs, summing to 13 h.", "The learned potential PET-OMat, finite-difference Hessian to precondition DFT's relaxation, 7 runs: from 13 s (22 atoms) to 17 s (44 atoms) on 4 vCPUs, summing to 1.8 min.", "VASP, BEEF-vdW relaxation, 7 runs (spin-polarised): from 61 min (22 atoms, 100 k-points, 11 steps) to 4.4 h (44 atoms, 48 k-points, 10 steps) on 32 vCPUs, summing to 18 h.", "VASP, BEEF-vdW single point with band energies (22 atoms, 240 k-points, bands at 347 k-points, spin-polarised): 41 min on 32 vCPUs (Intel Xeon).", "Together these used 1015 vCPU-hours."]}}